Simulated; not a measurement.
{"formula": "SrTa4S8", "space_group": "C2/m", "property": "refractive index and optical absorption", "method": {"name": "r²SCAN by independent particles, moved to HSE06's gap, without excitons, local fields, phonons or spin–orbit coupling", "program": "dft", "known_error": "Our tests don't cover a spectrum that fails its checks."}, "notes": ["Optical spectrum by independent particles, in the DFT code with r²SCAN, without excitons, local fields, phonons or spin–orbit coupling. Every transition is moved up by 0.21 eV, which makes the least direct gap 0.28 eV, as in HSE06. That is also its band gap.", "Coordinates of k are in the reciprocal axes of the conventional cell.", "The remaining notes are on the crystal's structure and ground state.", "r²SCAN can choose the wrong magnetic order, or give one to a crystal that really has none."], "caution": "Some of these results are doubtful; see the notes after them.", "values": {"refractive_index_at_589_nm": null, "onset_of_direct_absorption_at_1_per_μm_eV": null}, "structure": {"cell": {"a": 11.838, "b": 6.907, "c": 9.048, "beta": 126.44}, "sites": [["Sr", "2a", 0, 0, 0], ["Ta", "4h", 0, 0.2929, 0.5], ["Ta", "4i", 0.2765, 0, 0.5081], ["S", "4i", 0.0082, 0, 0.3298], ["S", "4i", 0.4713, 0, 0.2574], ["S", "8j", 0.2393, 0.2535, 0.2949]], "relaxed_in": "r²SCAN", "starting_structure": "a calculated one from the Alexandria database"}, "ground_state": {"method": "r²SCAN", "program": "dft", "energy_above_hull_meV_per_atom": 88, "magnetic_order": "antiferromagnetic"}, "notes_on_the_results": {"notes": ["The unshifted direct gap is under 0.15 eV. The dipoles grow as one over that gap, and a shift doesn't shrink them, so the absorption near the edge can be far too high. So none of the figures in these notes is given as a value.", "The transition across r²SCAN's least direct gap, at the zone-boundary point k = (1, 0, −0.5), is weak: its Kane energy 2|p|²/m is 0.15 eV, as a mean over polarisations. The first one at that point whose mean Kane energy is 1 eV or more lies 2.07 eV higher.", "Averaged over polarisations, absorption reaches 1 per μm (10⁴ cm⁻¹) at 0.28 eV, which is at the band gap of 0.28 eV, and 10 per μm at 0.68 eV. At 589 nm (2.10 eV) it is 12 per μm.", "Some polarisation reaches 1 per μm at 0.28 eV, and at 0.61 eV all of them do, a spread of 0.33 eV. The first polarisation lies at 10° from a and the last along b, 90° apart.", "Up to 7 eV, the mean ε₂, smoothed by 0.1 eV, has peaks of 14 at 1.2 eV, 5.2 at 2.4 eV and 6.0 at 3.6 eV.", "With the ions held, the mean permittivity is 18.44 in the static limit, for a long-wave index of 4.29 and a birefringence of 2.618. At 589 nm the mean refractive index is 2.64 (2.39 along b, 2.62 along a and 2.96 perpendicular to the ab plane), with a birefringence of 0.564. That photon's energy lies above the direct gap, so the index there is the real part of a complex one, and can change fast with the wavelength. The mean index rises by 0.1630 from 656 to 486 nm, for an Abbe number of 10.2, which doesn't count, since the crystal absorbs at or near those wavelengths.", "Sunlight (AM1.5G) offers 69.0 mA/cm² above the band gap of 0.28 eV, of which a film 500 nm thick on a mirror, with no reflection at its front, absorbs 68.3. With only the radiative loss of a perfect absorber with that gap, the film's efficiency would be 4.1%.", "The shift exceeds the gap that it corrects, so the strength of the absorption near the edge is uncertain. In a magnet one shift for all transitions is crude, and those within an ion's own shell, which colour many such crystals, are missing.", "HSE06 can hold up moments and open a false gap in a compound of a 4d or 5d metal that is really a metal, as many ruthenates and molybdates are.", "The remaining notes are on the crystal's structure and ground state.", "Another structure of this formula, one built by analogy with a form of AgTa₄S₈, in space group P-1, lies 49 meV per atom below the crystal.", "In r²SCAN, a gap as narrow as this crystal's is often half the real one, or less."]}, "run_times": {"this_property": ["HSE06 single point with band energies, 2 runs (13 atoms, 3×3×3 k-mesh, spin-polarised): 50 s (bands at 4 k-points) and 64 s (bands at 5 k-points) on 16 vCPUs (AMD EPYC).", "PBEsol+U single point (13 atoms, 15 k-points, spin-polarised): 12 s on 4 vCPUs (AMD EPYC).", "HSE06 single point (13 atoms, 3×3×3 k-mesh, spin-polarised): 35 s on 16 vCPUs (AMD EPYC).", "r²SCAN single point with independent-particle optics (13 atoms, 300 k-points, 136 bands, k·p interpolation between the k-points, spin-polarised): 2.2 min on 16 vCPUs (AMD EPYC).", "r²SCAN single point with independent-particle optics (13 atoms, 300 k-points, 1 k-point for the optics, 42 empty bands, spin-polarised): 95 s on 16 vCPUs (AMD EPYC).", "Together these used 1.7 vCPU-hours."]}}